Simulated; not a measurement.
{"formula": "Y2O3", "space_group": "Ia-3", "property": "point defect", "of": {"defect": "Mg on Y's site", "site": ["Y", "24d", 0.2826, 0, 0.25]}, "method": {"name": "r²SCAN supercell at one k-point, searched from several starting structures in PBEsol, corrected for its size, and set against HSE06's band edges, with the energies of the states that are stable or nearly so from a larger supercell of 160 atoms", "program": "VASP 6.6.1, with our DFT code for the band edges and the permittivity, and pydefect 0.10.1 for the correction", "known_error": "Twenty-four acceptors' levels were 0.26 eV from measured ones on average, and mostly too deep, and localised holes were up to 0.8 eV too deep; formation energies were 0.5 eV off for Schottky and Frenkel pairs, nearly all in halides, and a like calculation of neutral oxygen vacancies was 0.8 eV off; those tests had no larger supercell, with which 21 acceptors' error fell from 0.22 to 0.16 eV."}, "notes": ["The remaining notes are on the crystal's structure and ground state.", "The gap in r²SCAN is typically 20 to 30% too narrow, by our tests."], "caution": "Some of these results are doubtful; see the notes after them.", "values": {"host_band_gap_eV": 5.65, "stable_charges": [1, 0, -1], "further_charges_may_be_stable": true, "transition_levels": [{"charges": "+1/0", "above_valence_band_eV": null, "below_conduction_band_eV": null}, {"charges": "0/-1", "above_valence_band_eV": 1.34, "below_conduction_band_eV": 4.32, "kind": "hole localised at the defect"}], "formation_energy_with_fermi_level_at_valence_band_top_eV": {"+1": 1.52, "0": 2.34, "-1": 3.68}, "formation_energy_with_fermi_level_in_mid_gap_eV": 0.85, "growth_for_these_energies": {"favours_the_defect": "most", "chemical_potentials_from_elements_at_0_K_eV": {"Mg": -4.85, "Y": -8.03}, "in_equilibrium_with": ["O₂ gas at 1000 K and 1 bar", "solid MgO from the Materials Project"]}, "unpaired_electrons": {"+1": 0, "0": 1, "-1": 0}, "capture_of_a_carrier": {"charge_before": 0, "captures": "electron", "zero_phonon_line_eV": 4.32, "relaxation_energy_eV": 1.11, "mean_phonon_energy_meV": 49, "huang_rhys_factor": 22.6, "classical_barrier_to_nonradiative_capture_eV": 2.32, "emission_peak_if_radiative_eV": 3.21, "emission_width_at_300_K_eV": 0.64}}, "structure": {"cell": {"a": 10.61}, "sites": [["Y", "8a", 0, 0, 0], ["Y", "24d", 0.2826, 0, 0.25], ["O", "48e", 0.0983, 0.1408, 0.6299]], "relaxed_in": "r²SCAN", "starting_structure": "a measured one from the Crystallography Open Database"}, "ground_state": {"method": "r²SCAN", "program": "our DFT code", "energy_above_hull_meV_per_atom": 0, "magnetic_order": "none"}, "notes_on_the_results": {"notes": ["Charges from +3 to −1 were calculated, in a supercell of 80 atoms whose images lie 10.6 Å apart. There, at one mean-value k-point, away from Γ, VASP relaxed 44 defect structures with PBEsol, and then, with r²SCAN, the best at each charge that the defect held. A relaxation stops, often at its first step in the second functional, once it is predicted to gain under 4 meV more in the first or 8 meV in the second, and that gain is counted. One that runs out of steps may have up to 50 meV left. The size correction (after Kumagai and Oba) uses a static permittivity of 12.8. Each of two sites of Y had its own search through the charges. The numbers here are for the site Y2, on which the defect costs least in r²SCAN, to within 0.05 eV, at a charge of 0.", "Aligned by the mean electrostatic potential, HSE06's valence-band top lies 0.74 eV below r²SCAN's, and its conduction-band bottom 0.24 eV above r²SCAN's, whose gap is 4.67 eV with the supercell's settings. Unless it is said below, a deep level stays put while those edges move, so its depth changes by that edge's shift.", "With r²SCAN, VASP also relaxed the states that are stable or nearly so in a larger supercell, of 160 atoms whose images lie 15.0 Å apart, and corrected them likewise. That changed their energies by +0.02 eV at +1, −0.04 eV at 0, −0.02 eV at 0 with the hole trapped and +0.02 eV at −1. The results include those changes, while the structures, the relaxation that follows a capture and any other state's energy are the first cell's. Counting from the valence-band top, the first cell alone gave (+1/0) unsettled at 0.86 eV; (0/−1) at 1.30 eV.", "The level (+1/0) isn't settled, since if the localised hole comes out too deep, it comes out too near the valence band. The crossing (+1/−1) doesn't depend on that, and lies 1.08 eV above the valence-band top. At the level (0/−1) the hole is localised on a single O (one with 1 Mg and 3 Y neighbours). Its energy is taken from the orbital that it empties, in the distorted cell with that orbital filled, since r²SCAN would spread it out, and moves with the valence-band top from r²SCAN to HSE06.", "At a charge of −1, it has 6 O at 2.17 to 2.36 Å, where Y had 6 O at 2.25 to 2.33 Å. At a charge of +1, it has 6 O at 2.11 to 2.19 Å, where Y had 6 O at 2.25 to 2.33 Å, and lies 0.3 Å off the site, and 2 O atoms have moved 0.8 Å off their sites. At a charge of 0 the defect has the localised hole. 70% of its orbital is on one O, with 6% on another O nearby. The first O's 3 bonds to Y, of 2.21 to 2.24 Å, lengthen by between 0.05 and 0.12 Å, and its bond to Mg, of 2.33 Å, lengthens by 0.47 Å. The O moves 0.31 Å relative to those neighbours.", "At a charge of 0 the defect can capture an electron from the conduction-band bottom, which frees 4.32 eV. The atoms then move, by 2.7 amu^½ Å in mass-weighted distance, and give 1.11 eV to phonons, so the emission peaks at 3.21 eV. Of that relaxation, 0.33 eV is the correction for the cell's size, mostly for the ions' polarisation beyond it. The motion and its forces are only those within the cell. By the forces that set off that motion, the phonons' mean energy is 49 meV, and so the Huang–Rhys factor is 23. That makes the band 0.55 eV wide at half its height in the cold, and 0.64 eV at 300 K. The two states' parabolas cross 2.3 eV up, which is the classical barrier to capture without light. Any error in HSE06's gap passes into these energies. Stiff modes rule the phonons' mean energy, so the Huang–Rhys factor is a lower bound. The electron is taken from its band's edge, though by this method it first traps itself in this crystal, by perhaps 0.41 eV, which would lower the zero-phonon line by as much. In our tests in GaN, this method's emission peaks were 0.15 to 0.9 eV too low.", "The levels on the other site are only for information, and are from r²SCAN's energies in the first supercell, counted from HSE06's valence-band top. On Y1 it costs 0.09 eV less in mid-gap, and has (+1/0) unsettled at 0.53 eV; (0/−1) at 1.14 eV.", "These further numbers aren't settled. A state at a charge of +2 isn't counted, since this method can't put a further, loosely held hole on the same footing as the trapped first one. If it is counted, then by r²SCAN's own states, at +3, +2, +1, 0 and −1, without the trapped one, (+2/+1) lies 0.53 eV above the valence-band top.", "By this method a hole also traps itself in the perfect crystal, by 0.51 eV, so no more than the rest of its depth binds it to the defect.", "These numbers aren't settled, and are only for information. Counted from the valence-band top, the runs put the level (+1/0) at 0.82 eV.", "O₂ is taken as no richer than at 1000 K and 1 bar, and all else is at 0 K. With the Fermi level less than 1.98 eV below the conduction-band bottom its energy is below zero, so it would form until it had pushed the Fermi level back.", "The charge 0 is stable by only 0.26 eV, which is within this method's error, so it may not be stable at all. This Mg has no valence electron left to give once the defect's charge is −1, so at +1 the further holes are on the host's atoms, some of which may have formed a new bond. Only the nearest neighbours are listed, so longer bonds may be left out. An element's sites are numbered in the order in which the structure lists them. HSE06 often makes so wide a gap too narrow, by a few tenths of an eV or, in the widest, by over 2 eV, so levels may lie further from one edge or both than is given, and one just inside the true gap may be missed. The edges' error also passes into the formation energies of charged states, and of those with a shallow or localised carrier.", "The remaining notes are on the crystal's structure and ground state.", "Only estimates put some other structures of this formula higher, so one may still be lower. They rest partly on a stored DFT result in ABINIT's r²SCAN, shifted by a fit to the scale of our DFT code's r²SCAN, and partly on structures that a learned potential relaxed, and DFT didn't."]}, "run_times": {"this_property": ["Our DFT code, r²SCAN single point (40 atoms, 3×3×3 k-mesh): 11 s on 4 vCPUs (Intel Xeon 6975P-C).", "Our DFT code, HSE06 single point with band energies (40 atoms, 2×2×2 k-mesh, bands at 2 k-points): 1.7 min on 16 vCPUs (AMD EPYC).", "Our DFT code, r²SCAN single point with band energies (40 atoms, 32 k-points, bands at 4 k-points): 79 s on 4 vCPUs (AMD EPYC 7R43).", "Our DFT code, r²SCAN DFPT Γ-point phonons, permittivity and Born charges with their ground state (40 atoms, 3×3×3 k-mesh, further k-points of its own for the field's response): 6 s on one H100 GPU.", "pydefect, finite-size charge corrections, 63 runs: 2 to 4 s each on 4 vCPUs, summing to 2.5 min.", "Its runs, timed or not, include those on the perfect crystal, and any on an element, but not those behind its hull of competing phases."]}}